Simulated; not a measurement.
{"film": "amorphous SiO₂ of low density", "guest": "Nb", "method": "Plane-wave PAW DFT in our DFT code, at Γ, in fixed periodic cells with one added atom of the guest. Many starts were proposed by a learned potential, and r²SCAN found every structure here, with a cutoff of 330 eV, coarse grids and a held total spin. Energies are single points at those structures, with a free spin and the program's search for lower electronic states, in r²SCAN, r²SCAN+rVV10 and PBEsol at 570 eV, and in HSE06 and DD-PBE0 at 510 eV. (The cutoffs are smooth, and the program's warnings quote their upper ends, 10% higher.) Another method may prefer another site, spin or path than r²SCAN's. DD-PBE0 is PBE0 with 1/ε∞ of exact exchange, here 0.51. A full shell with a wide gap was tested for a magnetic state only in r²SCAN. There is no spin–orbit coupling, and no thermal or zero-point term. A cell's highest filled and lowest empty Kohn–Sham levels are given where they lie at the guest, shifted for its images, which can put them outside the gap.", "cells": "The film is modelled by 5 periodic cells, with no surface, which were chosen from 12 for a low energy and a wide gap. Each was built from chosen groups, with no dangling bond, by Wooten, Winer and Weaire's bond switching on our own rough springs, at a chosen 1.8 g/cm³, so its chemistry is assumed, and a deposited film has more defects. The learned potential PET-MAD-S 1.6 then relaxed each, with or without a brief anneal, and kept whichever of 60 or more local disturbances lowered it, and r²SCAN+rVV10 relaxed it to zero stress. This record uses 2 of them.", "check_against_measurements": "We found no measured energy of solution or charge level to check these against. Ten ions' bonds in silica, two silicate glasses and As₂Se₃ were a mean of 3.7% from those in X-ray absorption, and mostly too long, which missed our mark of 3%. The measured ions have compensating charges nearby, which these lack, and six are in a glass of another composition.", "known_errors": "Cells scatter by a median 0.14 eV, and in 10 trials another seed's first search moved the stablest energy by a mean of 0.15 eV (each about 6% of a typical one), and at worst by 0.65 eV. In cells four times as large, 9 energies at charge +1 moved by a mean of 0.02 eV (about 1%), 16 at +2 by 0.10 eV (2%), and 10 at higher charges by 0.25 eV (5%), and at worst by 0.53 eV. About a tenth of charged sites have a potential that is centred away from the guest, and can be further off. VASP's r²SCAN, at the same structures, differed from 21 energies of solution by a mean of 0.04 eV (1.5%). A search twice as hard found a site over 0.1 eV lower for 16 of 81 charges, and ended that much higher for 3. Real films have rarer and deeper sites, and other defects, than a few small cells do, and their density may differ.", "film_alone": {"atoms_in_a_cell": {"Si": 36, "O": 72}, "density_g_per_cm3": 1.97, "r²SCAN_permittivity_at_Γ_as_a_median_of_three_cells": {"static": 3.31, "optical": 1.98}, "gap_at_Γ_eV": {"r²SCAN": 6.48, "r²SCAN+rVV10": 6.36, "PBEsol": 5.73, "HSE06": 7.53, "DD-PBE0": 10.99}}, "definitions": "An energy of solution is that of moving one atom from its own crystal (bcc Nb, relaxed in each semilocal method on a dense mesh), or from the vacuum, to the lowest site found in a cell. Any electrons go to or from the middle of that method's gap. A real contact sets another Fermi level, and each eV higher adds the charge × 1 eV, so a negative energy needn't mean that the metal dissolves. A charge is the whole cell's, and needn't be the guest's oxidation state. Its images are corrected by Kumagai and Oba's scheme. Charges from 0 to +2 were tried. A learned potential relaxed over 100 starts in a cell, in its voids and its bonds, and at each charge r²SCAN relaxed the lowest few and some others. In cell 2 r²SCAN also started from low sites found there for Ta. The guest replaces no atom, so a slow reaction with the film could end lower. A charge has values only if r²SCAN leaves no loose electron, hole or spin in the film in at least half of the cells, though the film's own bonds may take up or give a pair of electrons. A level under 0 or over the gap lies in a band. Two of the film's atoms count as bonded up to 0.33 Å over their covalent radii's sum, unless both are Si, Ge, B or P and they share two or more N, O or C neighbours. A bond is listed as broken or made only if their distance also changes by over 0.5 Å, and a metal's contacts with metals, Si or Ge aren't listed.", "stablest_charge_at_mid-gap": {"r²SCAN": "+1", "r²SCAN+rVV10": "+1", "PBEsol": "0", "HSE06": "+1", "DD-PBE0": "+2"}, "its_mean_energy_of_solution_eV": {"from_its_crystal": {"r²SCAN": 3.59, "r²SCAN+rVV10": 3.52, "PBEsol": 4.0}, "from_the_free_atom": {"r²SCAN": -2.83, "r²SCAN+rVV10": -3.24, "PBEsol": -3.7, "HSE06": -2.95, "DD-PBE0": -3.71}}, "references'_moments_μB": {"the_free_atom": 5.0}, "mean_charge_levels_over_the_valence_edge_eV": {"r²SCAN": {"+2/+1": 2.61, "+1/0": 3.46}, "r²SCAN+rVV10": {"+2/+1": 2.62, "+1/0": 3.48}, "PBEsol": {"+2/+1": 1.85, "+1/0": 2.84}, "HSE06": {"+2/+1": 3.46, "+1/0": 4.52}, "DD-PBE0": {"+2/+1": 6.15, "+1/0": 7.22}}, "methods_agree_on": {"the_stablest_charge": false, "the_sign_from_its_crystal": true, "the_sign_from_the_free_atom": true}, "by_charge": {"0": {"mean_from_its_crystal_eV": {"r²SCAN": 3.82, "r²SCAN+rVV10": 3.82, "PBEsol": 4.0}, "mean_from_the_free_atom_eV": {"r²SCAN": -2.6, "r²SCAN+rVV10": -2.94, "PBEsol": -3.7, "HSE06": -2.2, "DD-PBE0": -1.33}, "r²SCAN_lowest_sites": {"cell 1": {"from_its_crystal_eV": 3.75, "film's_bonds_changed": {"broken": {"Si–O": 3}}, "neighbours_Å": "O 1.89, O 1.93, O 1.93, O 2.23, Si 2.49", "guest's_Bader_charge_e": 2.08, "cell's_moment_μB": 1.0, "guest's_Hirshfeld_moment_μB": 0.37, "highest_filled_level": {"over_the_film's_valence_edge_eV": 3.48, "share_on_the_guest": 0.3}, "lowest_empty_level": {"over_the_film's_valence_edge_eV": 4.81, "share_on_the_guest": 0.37}, "atoms_within_3.6_Å_of_the_guest_xyz": "O 0.41 1.60 -0.92; O -1.83 -0.53 -0.30; O 0.58 0.26 1.82; O 0.41 -2.19 0.08; Si 1.51 -1.58 -1.20; Si 0.35 1.34 3.00; Si -2.73 -1.75 -0.87; Si 0.51 2.37 -2.33; Si 0.50 -3.26 1.32; O -0.34 2.69 2.36"}, "cell 2": {"from_its_crystal_eV": 3.88, "film's_bonds_changed": {"broken": {"Si–O": 5}, "made": {"Si–Si": 1, "Si–O": 1}}, "neighbours_Å": "O 1.91, O 1.92, O 1.94, O 1.95, O 2.40, Si 2.75", "cell's_moment_μB": 1.0, "guest's_Hirshfeld_moment_μB": 0.3, "highest_filled_level": {"over_the_film's_valence_edge_eV": 3.47, "share_on_the_guest": 0.25}, "lowest_empty_level": {"over_the_film's_valence_edge_eV": 4.79, "share_on_the_guest": 0.62}, "atoms_within_3.6_Å_of_the_guest_xyz": "O 1.08 -0.77 -1.38; O 0.90 0.77 1.51; O 0.19 1.68 -0.95; O -1.75 -0.40 -0.75; O -1.68 -0.20 1.70; Si 0.63 -2.50 0.96; Si -2.79 -0.33 0.46; Si 1.06 0.52 3.09; Si 2.11 -0.31 -2.54; Si 1.21 2.46 -1.92"}}}, "+1": {"mean_from_its_crystal_eV": {"r²SCAN": 3.59, "r²SCAN+rVV10": 3.52, "PBEsol": 4.03}, "mean_from_the_free_atom_eV": {"r²SCAN": -2.83, "r²SCAN+rVV10": -3.24, "PBEsol": -3.68, "HSE06": -2.95, "DD-PBE0": -3.05}, "r²SCAN_lowest_sites": {"cell 1": {"from_its_crystal_eV": 3.68, "charge_correction_in_that_eV": 0.44, "film's_bonds_changed": {"broken": {"Si–O": 1}}, "neighbours_Å": "O 1.88, O 2.17, O 2.20, O 2.23, O 2.44, O 2.49", "guest's_Bader_charge_e": 2.03, "cell's_moment_μB": 2.0, "guest's_Hirshfeld_moment_μB": 1.72, "highest_filled_level": {"over_the_film's_valence_edge_eV": 2.07, "share_on_the_guest": 0.68}, "lowest_empty_level": {"over_the_film's_valence_edge_eV": 4.15, "share_on_the_guest": 0.63}, "atoms_within_3.6_Å_of_the_guest_xyz": "O -1.01 1.58 -0.06; O -0.61 -1.91 0.82; O 0.85 -1.71 -1.10; O 1.70 -1.08 0.96; O 0.87 0.95 2.08; O -1.04 -0.46 -2.22; Si 1.02 -2.64 0.40; Si 0.02 -1.72 -2.48; Si 1.92 -0.30 2.36; Si -1.32 2.97 0.72; Si -2.12 -2.21 1.36; Si 1.27 2.55 2.07"}, "cell 2": {"from_its_crystal_eV": 3.51, "charge_correction_in_that_eV": 0.45, "film's_bonds_changed": {"broken": {"Si–O": 1}}, "neighbours_Å": "O 1.91, O 2.23, O 2.33, Si 2.48", "guest's_Bader_charge_e": 1.52, "cell's_moment_μB": 2.0, "guest's_Hirshfeld_moment_μB": 1.65, "highest_filled_level": {"over_the_film's_valence_edge_eV": 2.17, "share_on_the_guest": 0.7}, "lowest_empty_level": {"over_the_film's_valence_edge_eV": 3.7, "share_on_the_guest": 0.7}, "atoms_within_3.6_Å_of_the_guest_xyz": "O -0.45 -0.45 -1.80; O 0.48 -1.97 0.93; O 0.89 1.84 1.12; Si 2.44 -0.23 -0.41; Si -0.61 -2.32 2.17; O 3.12 0.33 0.98; O -2.03 -2.19 1.44; O 2.78 -1.83 -0.42; Si 0.18 -1.12 -3.17; Si 1.76 -2.88 0.28; Si 2.58 1.76 1.44; O -0.42 -1.15 3.26; O 3.06 0.60 -1.64; O -2.64 2.33 0.30; Si 0.16 3.37 1.13"}}}, "+2": {"mean_from_its_crystal_eV": {"r²SCAN": 4.22, "r²SCAN+rVV10": 4.08, "PBEsol": 5.04}, "mean_from_the_free_atom_eV": {"r²SCAN": -2.2, "r²SCAN+rVV10": -2.68, "PBEsol": -2.66, "HSE06": -2.65, "DD-PBE0": -3.71}, "r²SCAN_lowest_sites": {"cell 1": {"from_its_crystal_eV": 4.33, "charge_correction_in_that_eV": 1.67, "film's_bonds_changed": "none", "neighbours_Å": "O 2.23, O 2.26, O 2.35, O 2.37, O 2.40", "guest's_Bader_charge_e": 1.58, "cell's_moment_μB": 3.0, "guest's_Hirshfeld_moment_μB": 2.56, "highest_filled_level": {"over_the_film's_valence_edge_eV": 0.93, "share_on_the_guest": 0.77}, "lowest_empty_level": {"over_the_film's_valence_edge_eV": 2.65, "share_on_the_guest": 0.73}, "atoms_within_3.6_Å_of_the_guest_xyz": "O 1.86 0.58 -1.10; O -0.85 1.79 1.09; O -0.40 0.56 -2.24; O -2.22 -0.23 0.79; O 1.00 -1.66 1.41; Si 1.21 0.74 -2.63; Si -2.46 1.32 1.26; O -1.39 -2.60 0.85; Si 0.16 -3.07 0.99; Si -2.29 -1.59 1.72; O 3.30 -0.62 0.72; Si 3.44 0.49 -0.45; O 0.74 -3.44 -0.45; Si 2.64 -1.58 1.85"}, "cell 2": {"from_its_crystal_eV": 4.11, "charge_correction_in_that_eV": 1.75, "film's_bonds_changed": "none", "neighbours_Å": "O 2.20, O 2.21, O 2.23, O 2.37, O 2.42", "guest's_Bader_charge_e": 1.55, "cell's_moment_μB": 3.0, "guest's_Hirshfeld_moment_μB": 2.56, "highest_filled_level": {"over_the_film's_valence_edge_eV": 0.69, "share_on_the_guest": 0.79}, "lowest_empty_level": {"over_the_film's_valence_edge_eV": 2.69, "share_on_the_guest": 0.73}, "atoms_within_3.6_Å_of_the_guest_xyz": "O 0.76 2.00 0.49; O 1.28 -1.40 -1.12; O -1.77 -0.64 -1.20; O -1.64 1.38 0.99; O 2.16 -0.37 1.01; Si -0.65 2.69 1.11; Si 2.71 -1.29 -0.29; O -2.90 -0.88 1.12; Si -2.86 -1.57 -0.31; Si -2.75 0.49 1.93; Si -1.78 -0.67 -2.90; Si 0.93 -2.09 -2.61; O -0.32 -1.28 -3.22; Si 2.12 2.87 -0.04"}}}}, "doubts": ["The cells are too small for a higher charge, which may be stabler.", "Some of these results are doubtful; see the notes after them."], "notes_on_the_results": {"doubts": ["No lower charge than the stablest was tried."]}, "run_times": ["the guest's starting places, by geometry alone, 2 runs: 8 to 9 s each on 4 vCPUs (AMD EPYC 9755).", "relaxations with a learned potential, and not DFT, 12 runs (109 atoms): 4 to 18 s each on one shared H100.", "relaxations at each charge, in r²SCAN at the searches' cutoff, in our DFT code, 2 runs (109 atoms): 165 to 179 s each on one H100.", "single points in r²SCAN, then r²SCAN+rVV10, then PBEsol, with the search for lower states, in our DFT code, 8 runs (108 to 109 atoms): 68 to 522 s each on 8 vCPUs (AMD EPYC, AMD EPYC 9755, Intel Xeon).", "single points in HSE06, then DD-PBE0, with the search for lower states, in our DFT code, 2 runs (108 atoms): 13 to 14 s each on one H200.", "relaxations of the film with the guest taken out, in r²SCAN at the searches' cutoff, in our DFT code, 3 runs (108 atoms): 298 to 434 s each on 4 vCPUs (AMD EPYC 9755).", "single points in HSE06, then DD-PBE0, with the search for lower states, in our DFT code, 6 runs (109 atoms): 34 to 50 s each on one H100.", "relaxations at each charge, in r²SCAN at the searches' cutoff, in our DFT code, 3 runs (109 atoms): 86 to 378 s each on 4 vCPUs (AMD EPYC).", "single points in r²SCAN, with the search for lower states, in our DFT code (108 atoms): 109 s on 8 vCPUs (AMD EPYC 9755).", "the free atom in r²SCAN, in our DFT code (1 atoms): 62 s on 8 vCPUs (AMD EPYC).", "the free atom in r²SCAN+rVV10, in our DFT code (1 atoms): 88 s on 8 vCPUs (AMD EPYC).", "the free atom in PBEsol, in our DFT code (1 atoms): 135 s on 8 vCPUs (AMD EPYC).", "the free atom in HSE06, in our DFT code (1 atoms): 79 s on 8 vCPUs (AMD EPYC).", "the free atom in DD-PBE0, in our DFT code (1 atoms): 219 s on 8 vCPUs (AMD EPYC 9755).", "the guest's own crystal, relaxed in r²SCAN, in our DFT code (1 atoms): 11 s on 8 vCPUs (AMD EPYC).", "the guest's own crystal, relaxed in r²SCAN+rVV10, in our DFT code (1 atoms): 13 s on 8 vCPUs (AMD EPYC).", "the guest's own crystal, relaxed in PBEsol, in our DFT code (1 atoms): 10 s on 8 vCPUs (AMD EPYC)."]}